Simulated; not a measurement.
{"material": "amorphous Ga₁₃Se₈₇", "family": "selector and phase-change alloys", "design": {"base": "Se", "second": "Ga", "second_percent": 13, "third": null, "third_percent": 0, "fourth": null, "fourth_percent": 0}, "nominal_atomic_percent": {"Ga": 13.0, "Se": 87.0}, "method": "One cell of this glass. A learned potential (a NEP) made a melt of about 100 atoms at 1400 K. The DFT code then cooled it on r²SCAN+rVV10's own forces, from 1200 to 300 K at 14 K/ps under 0.3 GPa, at Γ, with large-core PAW datasets, a cutoff of 300 eV, a smearing of 0.15 eV, steps of 10 fs and a loose convergence of the electrons. It then relaxed the atoms and the volume at 0 K, with its usual datasets. One cell's values scatter about the glass's. The load was chosen to bring six trial glasses near their measured densities when a learned potential cooled them. So fast a quench leaves more disorder than a real glass has, and the composition may really crystallise or unmix. The DFT code calculated the cells in r²SCAN+rVV10 at Γ, without spin. A cell counts as relaxed if no force is over 0.15 eV/Å. A learned potential proposes how the ions follow a strain or a field, and directions in which it slides are pinned. That can leave one cell's modulus a fifth too high. The moduli are Voigt's averages, an upper bound. Neighbours are counted within 0.4 Å of the sum of their covalent radii but not across four-membered rings, and their means are over the atoms. The mean bond length averages each kind of bond's median. The formation energy is from the elements' crystals, in the same build and at the same cutoff but on their own k-meshes, with no correction. The electrons' responses are plain r²SCAN's. ε∞ and the Born charges are by perturbation theory, on a shifted 2×2×2 mesh. The spectrum is the DFT code's, of independent electrons on a 2×2×2 mesh, with the empty bands raised by HSE06's shift. Tauc's line is fitted where α is 100,000 to 400,000 per cm. The index is at 1550 nm, from that spectrum alone. The index leaves out the defects' absorption, below the Tauc gap or under 0.25 eV in r²SCAN. From that cut up to the foot of the range of Tauc's fit, or to 0.2 eV above the cut if that is higher, ε₂ is capped by a curve of Tauc's form, (1 − cut/E)², which is scaled to meet the spectrum there, so that ε₂ falls to zero with no step. That shape is a choice. The cut, and the share of ε₂ that the cap keeps, are the whole glass's. A nearly gapless cell's index can be a fifth from the others'. In plain r²SCAN this cell's gap is 1.32 eV at Γ, but 1.22 eV on the spectrum's mesh, so a gap at Γ overstates its band gap.", "check_against_measurements": "None of these values has been checked against measurements.", "atoms_in_the_cell": {"Ga": 12, "Se": 85}, "density_g_per_cm3": 4.39, "youngs_modulus_gpa": null, "mean_coordination": 2.412, "mean_bond_length_angstrom": 2.391, "formation_energy_ev_per_atom": -0.112, "static_dielectric_constant": 9.99, "refractive_index": 2.654, "tauc_gap_ev": null, "bulk_modulus_gpa": null, "shear_modulus_gpa": null, "electronic_dielectric_constant": 7.221, "hse06_gap_between_levels_at_gamma_ev": 1.891, "failures": [], "structure_relaxed_by_dft": {"cubic_cell_side_angstrom": 14.187, "positions_angstrom": {"Ga": [[10.26, 12.26, 4.984], [9.777, 9.662, 10.087], [2.193, 2.81, 12.187], [9.65, 0.885, 6.131], [4.289, 0.132, 11.855], [0.671, 14.147, 12.222], [2.093, 0.034, 0.758], [12.693, 13.072, 0.328], [5.928, 10.048, 10.152], [14.142, 8.753, 6.527], [9.832, 1.593, 2.289], [7.253, 6.723, 11.882]], "Se": [[6.584, 6.898, 14.165], [2.628, 6.316, 5.936], [7.461, 10.769, 2.3], [3.795, 3.648, 8.399], [12.166, 10.184, 2.932], [4.713, 5.543, 5.425], [12.085, 8.725, 10.757], [7.85, 3.475, 4.154], [11.784, 6.281, 2.786], [6.203, 10.615, 6.424], [13.62, 10.287, 9.552], [10.785, 5.757, 4.871], [12.839, 4.292, 2.096], [5.749, 8.851, 7.938], [0.735, 12.903, 6.915], [3.396, 0.154, 9.6], [13.58, 7.148, 13.714], [12.84, 2.758, 11.148], [0.939, 1.013, 4.428], [8.525, 2.355, 7.587], [3.951, 9.5, 11.367], [1.425, 1.283, 10.26], [8.525, 1.94, 12.42], [9.458, 0.039, 13.369], [2.463, 0.055, 5.848], [0.686, 4.293, 3.295], [0.375, 3.186, 5.318], [9.615, 8.723, 7.865], [0.003, 8.782, 4.048], [10.91, 4.547, 8.013], [5.224, 4.247, 2.157], [2.628, 12.877, 12.948], [11.333, 1.011, 0.391], [6.762, 8.757, 3.329], [12.595, 6.0, 8.712], [11.223, 1.517, 4.319], [13.242, 9.278, 12.81], [1.193, 4.83, 11.318], [6.722, 2.773, 6.127], [4.187, 3.586, 4.142], [8.137, 13.563, 4.798], [2.579, 6.713, 2.169], [10.185, 8.381, 13.908], [7.711, 7.415, 8.021], [1.906, 10.197, 1.418], [6.116, 12.388, 9.691], [5.552, 11.521, 1.222], [4.392, 12.703, 2.972], [8.667, 5.165, 10.785], [12.932, 12.793, 12.18], [0.761, 1.814, 13.916], [10.775, 5.75, 11.739], [2.218, 9.391, 7.164], [8.47, 5.726, 4.55], [9.232, 3.753, 1.356], [7.772, 9.104, 11.411], [10.443, 9.927, 4.522], [4.068, 0.606, 1.959], [13.71, 6.391, 6.642], [3.682, 8.669, 1.357], [10.745, 13.184, 7.2], [0.336, 12.998, 1.821], [10.794, 11.804, 1.306], [11.965, 13.473, 3.819], [1.515, 6.511, 12.928], [9.765, 10.676, 13.649], [3.563, 7.608, 10.068], [1.821, 11.433, 8.342], [7.888, 0.209, 2.594], [3.386, 4.974, 0.832], [11.519, 1.335, 9.792], [12.54, 10.245, 7.47], [2.166, 5.235, 8.108], [8.675, 7.195, 1.053], [12.06, 2.487, 7.81], [1.693, 10.425, 3.755], [6.269, 12.936, 11.984], [8.61, 12.674, 8.547], [5.758, 4.85, 8.998], [4.978, 5.812, 11.027], [11.5, 3.782, 12.761], [7.427, 2.835, 0.098], [5.029, 9.65, 4.621], [9.833, 12.019, 10.417], [4.47, 2.404, 12.577]]}}, "notes_on_the_results": {"why_null": "Values of tauc_gap_ev that aren't known to be sound are left out. Values of youngs_modulus_gpa, bulk_modulus_gpa and shear_modulus_gpa that aren't known to be sound are left out."}, "run_times": ["melt and quench on a learned NEP in LAMMPS, and an anneal on PET-MAD-S 1.6, of which only 4 hot melts are used here, 6 runs (97 to 104 atoms): 991 to 1,168 s each on 4 vCPUs (AMD EPYC).", "r²SCAN+rVV10 dynamics in the DFT code, for one of a quench's four stages, 16 runs (97 to 104 atoms): 162 to 287 s each on one H100.", "r²SCAN+rVV10 relaxation, 4 runs (97 to 104 atoms): 234 to 393 s each on 8 vCPUs (Intel Xeon).", "r²SCAN optical spectrum and HSE06 levels in the DFT code, 4 runs (97 to 104 atoms): 99 to 515 s each on 16 vCPUs (AMD EPYC, Intel Xeon).", "r²SCAN+rVV10 elastic constants in the DFT code, with the ions' moves proposed by the learned potential PET-MAD-S 1.6, 4 runs (97 to 104 atoms): 225 to 343 s each on 16 vCPUs (AMD EPYC).", "r²SCAN response to a field in the DFT code, 3 runs (97 to 104 atoms): 18 to 25 s each on one H100.", "r²SCAN+rVV10 force constants in the DFT code, along moves proposed by the learned potential PET-MAD-S 1.6, 3 runs (97 to 104 atoms): 123 to 187 s each on 16 vCPUs (AMD EPYC, Intel Xeon)."]}